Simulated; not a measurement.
{"formula": "Y6As2PSe3", "space_group": "C2/m", "property": "Bader charges", "method": {"name": "r²SCAN, with Bader's analysis of the density", "program": "our DFT code", "known_error": "In our tests on over 100 crystals, our DFT code's and VASP's mean charges of an element differed by 0.01 e in the median, and by about 0.3 e at most, in perchlorates, where our DFT code's match a calculation with all the electrons."}, "notes": ["A Bader charge is not an oxidation state: in a salt it's usually smaller, and in an alloy it also counts how the atoms share the space.", "Our own script averages the atoms' charges, and gives any maximum of the density on a bond between two like atoms of a non-metal or metalloid to those atoms.", "Electrons between the atoms, as in an electride, count as an atom's unless the density has a maximum there."], "values": {"mean_charges_e": {"Y": 1.78, "As": -1.97, "P": -2.11, "Se": -1.53}, "mean_basin_volumes_Å3": {"Y": 15.8, "As": 32.8, "P": 31.1, "Se": 32.6}}, "structure": {"cell": {"a": 17.849, "b": 4.069, "c": 8.192, "beta": 103.72}, "sites": [["Y", "4i", 0.1598, 0, 0.0869], ["Y", "4i", 0.1688, 0, 0.5758], ["Y", "4i", 0.4979, 0, 0.7659], ["As", "4i", 0.3333, 0, 0.667], ["P", "2a", 0, 0, 0], ["Se", "2c", 0, 0, 0.5], ["Se", "4i", 0.3322, 0, 0.1667]], "relaxed_in": "r²SCAN", "starting_structure": "a calculated one from the Alexandria database"}, "ground_state": {"method": "r²SCAN", "program": "our DFT code", "energy_above_hull_meV_per_atom": 0, "magnetic_order": "none"}, "run_times": {"this_property": ["Our DFT code, r²SCAN single point with Bader charges (12 atoms, 288 k-points): 16 s on 16 vCPUs (AMD EPYC)."]}}